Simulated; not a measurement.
{"formula": "LiEuP4O12", "space_group": "C2/c", "property": "magnetic ordering temperature, exchange couplings and magnons", "method": {"name": "r²SCAN+U (U = 5.4 eV on Eu) linear response, with a classical Monte Carlo", "program": "The DFT code and UppASD 6.0.2", "known_error": "Our tests had too few crystals with such spins to give its error."}, "notes": ["These values belong to the calculated collinear order, which may well not be the real one, and another order would have others.", "The spins are turned slightly, with all the electrons free to relax, and the energy is mapped on E = −Σ J e·e over pairs of unit vectors, so a positive J favours parallel spins.", "The response is on a k-mesh of 45 points, with 372 empty bands and a smearing of 0.05 eV.", "The remaining notes are on the crystal's structure and ground state.", "r²SCAN puts Eu's filled 4f levels too high, which narrows the gap of a compound of divalent Eu or closes it, and its volume can be 5% too small. It also binds trivalent Eu too weakly, by about 0.6 eV for each Eu atom beyond its usual error, in our test against measurement.", "Beside the open 4f shell of trivalent Ce, Eu or Yb, the gap in r²SCAN usually opens at the 4f levels, and was 4 to 8 times too narrow in our tests on five oxides.", "r²SCAN can choose the wrong magnetic order, or give one to a crystal that really has none."], "caution": "Some of these results are doubtful; see the notes after them.", "values": {"curie_temperature_K": null}, "structure": {"cell": {"a": 16.35, "b": 7.051, "c": 9.704, "beta": 126.11}, "sites": [["Li", "4e", 0, 0.2027, 0.25], ["Eu", "4e", 0, 0.6989, 0.25], ["P", "8f", 0.1376, 0.0586, 0.1614], ["P", "8f", 0.1478, 0.3414, 0.5958], ["O", "8f", 0.0646, 0.0067, 0.2009], ["O", "8f", 0.0732, 0.4046, 0.4159], ["O", "8f", 0.1138, 0.2226, 0.047], ["O", "8f", 0.1284, 0.3812, 0.7249], ["O", "8f", 0.1591, 0.1173, 0.5842], ["O", "8f", 0.2439, 0.0862, 0.3432]], "relaxed_in": "r²SCAN", "starting_structure": "a calculated one from the Materials Project"}, "ground_state": {"method": "r²SCAN", "program": "dft", "energy_above_hull_meV_per_atom": 0, "magnetic_order": "ferromagnetic", "kind_of_order_is_decided_in_this_method": false}, "notes_on_the_results": {"notes": ["In this calculation it is an insulator. Its spins are Eu 6.00 μB, with what they induce around them.", "No coupling reaches 0.01 meV, so its spins are as good as free, and there are no values.", "In our tests this response put near neighbours' couplings up to about 4 meV too far in favour of the order that it started from. With couplings as weak as these, that can decide whether the order is stable, and raise its temperature and its magnons' energies and speeds.", "The remaining notes are on the crystal's structure and ground state.", "Its Eu has a moment of about 6 μB, which marks it as trivalent, or nearly so. The real trivalent ion has no moment in its ground state, since its orbital moment, which is left out here, cancels its spin. r²SCAN also puts its one empty majority-spin 4f level at or just above the Fermi level, which closes any real gap or makes it far too narrow.", "The magnetic order is undecided, since the lowest states are too close to rank with confidence."]}, "run_times": {"this_property": ["r²SCAN+U single point (36 atoms, 36 k-points, spin-polarised, light settings): 15 s on 16 vCPUs (AMD EPYC).", "r²SCAN+U single point with exchange couplings (36 atoms, 45 k-points, spin-polarised): 7.1 min on 16 vCPUs (AMD EPYC).", "Together these used 2.0 vCPU-hours."]}}